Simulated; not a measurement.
{"formula": "Ca2Rh3PdSn4", "space_group": "P-4m2", "property": "orbital make-up of the electronic states", "method": {"name": "r²SCAN, with Löwdin's projections of the states", "program": "our DFT code", "known_error": "In our tests on 61 crystals, our DFT code and VASP agreed within 0.05 eV on a centre and 1 point on a share nine times in ten, but another choice of orbitals often changes a share by 10 to 60% of itself, and typically moves a centre by 0.1 eV, or by 0.3 for an early metal's d and 0.7 for a metal's p."}, "notes": ["Our DFT code projects the states on free atoms' orbitals, made orthogonal by Löwdin's method, and our own script averages over energy, so counts and shares are approximate.", "A shell's centre is the mean energy of the middle 80% of its filled states, over all its element's atoms, and its marks are the means around their 10% and 90% points. Its count includes its share of the bonds, so a formally empty shell has one too.", "Energies are from the Fermi level, and states are counted down to −12 eV, or −17 for Sn 5s and Sn 5p. A shell may have gaps between its marks, so its centre is a mean and needn't be a level. Weight in a distant band can pull a mark far out, and the centre too.", "Densities of states are of both spins, and are converged to about 5%, except beside narrow peaks and in dips. Those at the Fermi level are averaged over about 0.1 eV, so beside a steep edge they take in its tail.", "The rest of the states lies in shells that aren't named, such as most elements' outer s, or in no orbital, as between the atoms. Most metals' empty p shells aren't projected on, so their neighbours' counts and shares take in part of that weight.", "The empty d shell of Ca is projected on for the shares, and not for the counts.", "The d shell of Ca is wide enough to take in part of the neighbours' states, so its weight at the Fermi level can be too high.", "These states are calculated without spin–orbit coupling, which would split Sn 5p."], "structure": {"cell": {"a": 4.509, "c": 10.624}, "sites": [["Ca", "2g", 0, 0.5, 0.2461], ["Rh", "1a", 0, 0, 0], ["Rh", "2g", 0, 0.5, 0.6301], ["Pd", "1b", 0.5, 0.5, 0], ["Sn", "1c", 0.5, 0.5, 0.5], ["Sn", "1d", 0, 0, 0.5], ["Sn", "2g", 0, 0.5, 0.8719]], "relaxed_in": "r²SCAN", "starting_structure": "a calculated one from the Alexandria database"}, "values": {"filled_shells": {"Rh 4d": {"electrons_per_atom": 8.6, "centre_eV": -2.41, "lower_mark_eV": -4.1, "upper_mark_eV": -1.1}, "Pd 4d": {"electrons_per_atom": 9.4, "centre_eV": -3.48, "lower_mark_eV": -4.6, "upper_mark_eV": -2.1}, "Sn 5s": {"electrons_per_atom": 1.4, "centre_eV": -7.88, "lower_mark_eV": -9.5, "upper_mark_eV": -3.3}, "Sn 5p": {"electrons_per_atom": 2.8, "centre_eV": -3.14, "lower_mark_eV": -5.6, "upper_mark_eV": -0.6}}, "states_at_the_fermi_level_per_eV_per_atom": 0.67, "mean_states_per_eV_per_atom_in_ranges_from_the_fermi_level": {"−1.5 to 0 eV": 0.51, "−0.3 to 0 eV": 0.6, "0 to 0.3 eV": 0.59, "0 to 1.5 eV": 0.46}, "shares_at_the_fermi_level_percent": {"Rh 4d": 35, "Sn 5p": 34, "Ca 3d": 14, "Pd 4d": 6, "Sn 5s": 4, "the rest": 8}, "states_at_the_fermi_level_per_eV_per_atom_of_its_element": {"Ca 3d": 0.46, "Rh 4d": 0.77, "Pd 4d": 0.4, "Sn 5s": 0.062, "Sn 5p": 0.57}}, "ground_state": {"method": "r²SCAN", "program": "our DFT code", "energy_above_hull_meV_per_atom": 29, "magnetic_order": "none"}, "notes_on_the_results": {"notes": ["Within 1.5 eV of the Fermi level the density of states, per eV and atom and averaged over about 0.1 eV, is highest (0.68) at −0.05 eV. Within 1.5 eV of the Fermi level it is lowest (0.35) at the upper end of that range."]}, "run_times": {"this_property": ["Our DFT code, r²SCAN single point with density of states, 2 runs (10 atoms, 256 k-points, 1,575-point k-mesh for the density of states): 33 to 35 s each on 16 vCPUs (AMD EPYC).", "Of these, the runs added for the analysis of the shells (methods run: r²SCAN) used 9.3 vCPU-minutes.", "Of these, the runs added for the analysis of the Fermi level (methods run: r²SCAN) used 8.8 vCPU-minutes.", "A calculation may also rest on runs that weren't added for it."]}}